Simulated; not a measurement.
{"formula": "Cs2AuICl6", "space_group": "I4/mmm", "property": "Bader charges", "method": {"name": "r²SCAN+rVV10, with Bader's analysis of the density", "program": "our DFT code", "known_error": "In our tests on over 100 crystals, our DFT code's and VASP's mean charges of an element differed by 0.01 e in the median, and by about 0.3 e at most, in perchlorates, where our DFT code's match a calculation with all the electrons."}, "notes": ["Sites are numbered by element in the order of the structure's list, and are given only where an element's atoms differ by 0.05 e or more.", "A Bader charge is not an oxidation state: in a salt it's usually smaller, and in an alloy it also counts how the atoms share the space.", "Our own script averages the atoms' charges, and gives any maximum of the density on a bond between two like atoms of a non-metal or metalloid to those atoms.", "The values leave out spin–orbit coupling.", "The remaining notes are on the crystal's structure and ground state.", "The ground state's two gaps alone don't show whether spin–orbit coupling has inverted the bands.", "With spin–orbit coupling a gap in r²SCAN+rVV10 is usually too narrow, unless the bands are inverted, so it needn't be nearer the real one than the gap without."], "caution": "The crystal's structure or ground state is in some doubt; see the notes after the results.", "structure": {"cell": {"a": 7.567, "c": 11.327}, "sites": [["Cs", "4d", 0, 0.5, 0.25], ["Au", "2a", 0, 0, 0], ["I", "2b", 0, 0, 0.5], ["Cl", "4e", 0, 0, 0.2052], ["Cl", "8h", 0.2578, 0.2578, 0]], "relaxed_in": "r²SCAN+rVV10", "starting_structure": "a calculated one from the Alexandria database"}, "values": {"mean_charges_e": {"Cs": 0.9, "Au": 0.54, "I": 0.88, "Cl": -0.54}, "charges_of_unlike_sites_e": {"Cl1": -0.57, "Cl2": -0.52}, "mean_basin_volumes_Å3": {"Cs": 41.5, "Au": 20.2, "I": 27.2, "Cl": 32.1}}, "ground_state": {"method": "r²SCAN+rVV10", "program": "our DFT code", "energy_above_hull_meV_per_atom": 72, "magnetic_order": "none"}, "notes_on_the_results": {"notes": ["The remaining notes are on the crystal's structure and ground state.", "In r²SCAN+rVV10, a gap as narrow as this crystal's is often half the real one, or less."]}, "run_times": {"this_property": ["Our DFT code, r²SCAN+rVV10 single point with Bader charges (10 atoms, 5×5×5 k-mesh): 26 s on 4 vCPUs (Intel Xeon)."]}}